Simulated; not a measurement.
{"formula": "Ba5SeS4", "space_group": "Immm", "property": "band gap under pressure", "method": {"name": "r²SCAN+rVV10, from cells of slightly less and more volume with the shape and atoms relaxed, at 0 K", "program": "dft", "known_error": "In our tests of r²SCAN on nine mostly stiff crystals without moments, the gap's dE/d ln V was on average 1.0 eV from the measured one and its dE/dP 7 meV per GPa, though a soft crystal's error per GPa can be many times that."}, "notes": ["The remaining notes are on the crystal's structure and ground state.", "The gap in r²SCAN+rVV10 is typically 20 to 30% too narrow, by our tests."], "structure": {"cell": {"a": 4.548, "b": 6.44, "c": 22.755}, "sites": [["Ba", "2a", 0, 0, 0], ["Ba", "4i", 0, 0, 0.1993], ["Ba", "4i", 0, 0, 0.3964], ["Se", "2d", 0.5, 0, 0.5], ["S", "4j", 0.5, 0, 0.1005], ["S", "4j", 0.5, 0, 0.2984]], "relaxed_in": "r²SCAN+rVV10", "starting_structure": "a calculated one from the Alexandria database"}, "values": {"gap_slope_with_pressure_meV_per_GPa": -39.4, "gap_slope_with_log_volume_eV": 1.78, "least_direct_gap_slope_with_log_volume_eV": 1.88, "hydrostatic_bulk_modulus_GPa": 45.3}, "ground_state": {"method": "r²SCAN+rVV10", "program": "dft", "energy_above_hull_meV_per_atom": 4, "band_gap_eV": 2.41, "magnetic_order": "none"}, "notes_on_the_results": {"notes": ["With 2% less and more volume (steps of 0.02 in ln V), and the shape and atoms relaxed, the pressure changes by +0.95 and −0.86 GPa, which is a bulk modulus of 45.3 GPa. Each 1% of volume changes a by 0.33%, b by 0.34% and c by 0.33%.", "The r²SCAN+rVV10 gap changes by −37 meV when squeezed and by +34 meV when stretched, so dE/d ln V is 1.78 eV and dE/dP is −39.4 meV per GPa.", "The least direct gap changes by −39 meV when squeezed and by +36 meV when stretched, so its dE/d ln V is 1.88 eV and its dE/dP is −41.6 meV per GPa."]}, "run_times": {"this_property": ["r²SCAN+rVV10 relaxation in a fixed cell, 6 runs (10 atoms, 120 k-points): from 9 s (1 step) to 16 s (2 steps) on 16 vCPUs (AMD EPYC), summing to 71 s.", "r²SCAN+rVV10 single point with band energies, 3 runs (10 atoms, 25 k-points, bands at 30 k-points): 33 to 36 s each on 4 vCPUs (AMD EPYC), summing to 1.7 min.", "Together these used 26 vCPU-minutes."]}}